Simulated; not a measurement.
{"formula": "Nb2GaB", "space_group": "P6_3/mmc", "property": "Bader charges", "method": {"name": "r²SCAN, with Bader's analysis of the density", "program": "our DFT code", "known_error": "In our tests on over 100 crystals, our DFT code's and VASP's mean charges of an element differed by 0.01 e in the median, and by about 0.3 e at most, in perchlorates, where our DFT code's match a calculation with all the electrons."}, "notes": ["A Bader charge is not an oxidation state: in a salt it's usually smaller, and in an alloy it also counts how the atoms share the space.", "Our own script averages the atoms' charges, and gives any maximum of the density on a bond between two like atoms of a non-metal or metalloid to those atoms.", "Electrons between the atoms, as in an electride, count as an atom's unless the density has a maximum there."], "values": {"mean_charges_e": {"Nb": 1.17, "Ga": -0.7, "B": -1.64}, "mean_basin_volumes_Å3": {"Nb": 14.3, "Ga": 20.0, "B": 12.0}}, "structure": {"cell": {"a": 3.207, "c": 13.588}, "sites": [["Nb", "4f", "1/3", "2/3", 0.5926], ["Ga", "2c", "1/3", "2/3", 0.25], ["B", "2a", 0, 0, 0]], "relaxed_in": "r²SCAN", "starting_structure": "a calculated one from the Open Quantum Materials Database"}, "ground_state": {"method": "r²SCAN", "program": "our DFT code", "energy_above_hull_meV_per_atom": 110, "magnetic_order": "none"}, "run_times": {"this_property": ["Our DFT code, r²SCAN single point with Bader charges (8 atoms, 900 k-points): 13 s on 4 vCPUs (AMD EPYC)."]}}